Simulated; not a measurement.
{"formula": "CaPd3O6", "space_group": "Cmmm", "property": "refractive index and optical absorption", "method": {"name": "r²SCAN by independent particles, moved to HSE06's gap, without excitons, local fields, phonons or spin–orbit coupling", "program": "dft", "known_error": "In our tests on 54 crystals with direct gaps over 1.2 eV, it missed the refractive index measured below the gap by 3% on average, while Abbe numbers were about a quarter too high, and absorption near the edge was often only half the measured."}, "notes": ["The onsets share the error of HSE06's gap. We have no test on such crystals, and in our tests on nine compounds of Pd, Pt or Ir without moments, none an oxide, fluoride or chloride, HSE06 missed the measured gap by 0.3 eV on average, either way.", "Coordinates of k are in the reciprocal axes of the conventional cell."], "caution": "Some of these results are doubtful; see the notes after them.", "structure": {"cell": {"a": 7.213, "b": 10.159, "c": 3.174}, "sites": [["Ca", "2a", 0, 0, 0], ["Pd", "2b", 0.5, 0, 0], ["Pd", "4f", 0.25, 0.25, 0.5], ["O", "4j", 0, 0.1653, 0.5], ["O", "8p", 0.2052, 0.3711, 0]], "relaxed_in": "r²SCAN", "starting_structure": "a calculated one from the Open Quantum Materials Database"}, "values": {"refractive_index_at_long_wavelengths": 3.22, "electronic_permittivity": 10.4, "refractive_index_at_589_nm": 3.91, "refractive_index_at_589_nm_by_polarisation": {"along a": 3.89, "along b": 4.0, "along c": 3.88}, "birefringence_at_long_wavelengths": 0.243, "birefringence_at_589_nm": 0.116, "abbe_number": null, "onset_of_direct_absorption_at_1_per_μm_eV": 1.51, "onset_above_band_gap_eV": 0.31, "onset_of_direct_absorption_at_10_per_μm_eV": 1.87, "direct_absorption_at_589_nm_per_μm": 9.2, "efficiency_of_an_ideal_solar_cell_0.5_μm_thick_by_direct_absorption_percent": 25.4}, "ground_state": {"method": "r²SCAN", "program": "dft", "energy_above_hull_meV_per_atom": 0, "magnetic_order": "none"}, "notes_on_the_results": {"notes": ["Every transition is moved up by 0.92 eV, which makes the least direct gap 1.23 eV, as in HSE06. The band gap in HSE06 is 1.20 eV, and without phonons nothing is absorbed between the two.", "The transition across r²SCAN's least direct gap, at the zone-boundary point k = (0, 1, 0.5), is forbidden or nearly so: its Kane energy 2|p|²/m is under 0.01 eV. No transition at that point up to 3.0 eV higher has a mean Kane energy of 1 eV.", "Some polarisation reaches 1 per μm at 1.47 eV, and at 1.88 eV all of them do, a spread of 0.41 eV. By axis, it is first reached at 1.47 eV along a, 1.79 eV along b and 1.51 eV along c.", "Up to 8 eV, the mean ε₂, smoothed, has peaks of 13 at 2.8 eV, 13 at 3.5 eV, 12 at 4.1 eV and 7.8 at 5.2 eV.", "Light of 589 nm lies above the direct gap, so the index there is the real part of a complex one, which we haven't tested and which can change fast with the wavelength. The mean index doesn't rise from 656 nm to 486, where it is 4.25 and 3.86, so it has no Abbe number.", "Sunlight (AM1.5G) offers 40.1 mA/cm² above the band gap of 1.20 eV, of which a film 500 nm thick on a mirror, with no reflection at its front, absorbs 30.8. With only the radiative loss of a perfect absorber with that gap, a film's efficiency would be 25.4%. That is as uncertain as the absorption near the edge.", "The shift exceeds the gap that it corrects, so the strength of the absorption near the edge is uncertain.", "The remaining notes are on the crystal's structure and ground state.", "In r²SCAN, a gap as narrow as this crystal's is often half the real one, or less."]}, "run_times": {"this_property": ["HSE06 single point with band energies (10 atoms, 150 k-points, bands at 6 k-points): 19 s on 16 vCPUs (AMD EPYC).", "r²SCAN single point with independent-particle optics, 2 runs (10 atoms, 288 k-points): 15 s (1 k-point for the optics, 32 empty bands) and 5.7 min (48 empty bands) on 4 vCPUs (AMD EPYC).", "Together these used 29 vCPU-minutes."]}}